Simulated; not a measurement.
{"material": "amorphous SiO₂/largely crystalline HfO₂ with an oxide layer of 75% P and 25% Ba", "family": "dipole layers between amorphous silica and largely crystalline hafnia", "design": {"dopant": "P", "codopant": "Ba", "share": 25}, "added_cations_1e14_per_cm2": {"Ba": 1.81, "P": 5.44}, "method": "Learned potentials made this structure. NEP89 quenched the two films, and PET-MAD relaxed them, and then, with every mass set to 25 u, melted the middle of the stack at 5000 K, held it at 3200 K for 4.5 ps, cooled it to 1400 K in 9 ps and then to 100 K, and relaxed it. r²SCAN at 500 eV (PAW, Γ point, dipole correction) then relaxed it for up to 12 steps, towards 0.12 eV/Å. Atoms tagged 0 stayed where the potentials put them, and those tagged 2 moved as one body. The undoped stacks' and crystalline oxides' values were calculated beforehand in the DFT code, with the same PAW files. A threshold shift is the vacuum step of a blank, which is the same stack with a layer of HfO₂, less this stack's. In trials with P alone, no chain of bonds joined the silica to the hafnia in 3 of 16 cells. The shift of such a cell is that of two separate faces with the oxide between them, and not of a bonded gate stack.", "check_against_measurements": "This method missed its check: for six elements, differences between mean shifts were 0.32 V off, where 0.25 was allowed and predicting no change gives 0.44. That supports a large change's direction, and not its size. The other quantities are unchecked. No measured shift was compared for Ba. No measured shift was compared for P.", "limits": "There is no silicon channel, gate metal or fixed charge, and the layer was put at the interface by hand. The potentials have no explicit long-range electrostatics. PET-MAD's energies favour large dipoles more than r²SCAN's do, so it probably exaggerates differences between layers. The slab's free faces can set its gap. The melt's height is fixed by an assumed volume for each oxide, which the added thickness mostly repeats.", "note": "This is one small glass. Its step scatters from glass to glass by 0.6 to 1.2 V, depending on the layer, so only the mean of many is a prediction. A state's shares are as the DFT code divides it among the atoms, and another division would give other shares.", "zero_of_the_shifts": "The blank only adds HfO₂ to HfO₂, which should shift nothing, yet its vacuum step lies 0.26 ± 0.05 V from that of the stack with no layer, for an unknown cause. So the zero of these shifts is unsure by about that much, and those from the blank were mostly more negative than the measured ones.", "threshold_shift_of_all_cells_V": {"mean": -0.817, "standard_error": 0.097, "cells": 127, "mean_from_the_stack_with_no_layer": -0.553}, "r2SCAN": {"vacuum_step_hafnia_less_silica_eV": -0.056, "slab_gap_eV": 3.842, "highest_filled_state_shares": {"O": 0.95, "Si": 0.0, "Hf": 0.01, "P": 0.02, "Ba": 0.02}, "lowest_empty_state_shares": {"O": 0.7, "Si": 0.29, "Hf": 0.0, "P": 0.0, "Ba": 0.0}, "threshold_shift_V": -1.769, "largest_force_left_eV_per_angstrom": 0.05, "dopants": {"Ba": {"effective_coordination_number": 5.9, "oxygen_bond_angstrom": 2.745, "share_of_its_oxygens_on_Si": 0.15, "share_of_its_oxygens_on_Hf": 0.38}, "P": {"effective_coordination_number": 3.89, "oxygen_bond_angstrom": 1.536, "share_of_its_oxygens_on_Si": 0.09, "share_of_its_oxygens_on_Hf": 0.65}}, "Si_O_Si_bridges": 47, "oxygens_on_one_Si": 2, "O_O_bonds": 0}, "structure_from_the_learned_potentials": {"cell_angstrom": [10.5, 10.5, 30.0], "elements": "O Si O O O O O O Si Si O O O Si O O O Si O O Si O O O Si Si O Si Si Si Si O O O O O O Si Si O Si O Si O O O O O Si Si O O O Si O O O Si O O Si O Si O O Si Si O O O O O Hf O O O Hf O O O O O O O O O Hf O Hf O O O O O O O Hf O O O O O Hf O Hf O O O Hf O Hf Hf Hf O O O Hf O Hf Hf O O O Hf Hf O Hf O Hf O O Hf O O O Hf O Hf Hf Hf O Hf O O O O P O O O Ba O O O O O O O P Ba O O O O P O P P P", "tags": "1100001100011111010100011011000110001000100101011100010010010101011010002121112222112222121221221112211112122222121211112112212221221111121221111111111111111111111111111", "positions_angstrom": [[10.283, 3.867, 11.889], [0.749, 1.173, 9.117], [7.84, 9.416, 5.563], [8.157, 5.403, 7.353], [1.144, 0.239, 5.81], [3.814, 4.537, 5.551], [6.769, 8.758, 10.004], [6.739, 0.948, 9.625], [5.002, 1.686, 6.086], [2.759, 5.348, 6.513], [5.724, 2.92, 5.34], [4.424, 1.578, 11.914], [4.557, 10.164, 10.04], [4.381, 10.454, 11.66], [7.361, 4.414, 11.366], [6.297, 6.852, 11.924], [7.448, 3.324, 8.861], [8.976, 4.677, 11.321], [1.737, 1.59, 7.932], [2.9, 10.006, 12.208], [8.158, 5.497, 5.725], [0.932, 2.723, 5.612], [3.029, 6.828, 5.932], [9.263, 4.995, 9.754], [9.727, 8.758, 11.706], [9.995, 9.21, 8.616], [9.822, 8.576, 10.105], [1.043, 2.959, 11.365], [6.322, 9.556, 6.129], [4.019, 7.942, 6.547], [8.679, 4.283, 8.403], [5.434, 5.703, 9.847], [9.104, 7.079, 14.62], [1.177, 5.092, 6.412], [6.14, 9.698, 7.747], [0.122, 8.522, 5.567], [1.286, 1.705, 12.367], [4.744, 5.787, 8.409], [5.435, 4.437, 5.794], [9.903, 0.354, 8.665], [5.992, 5.327, 11.339], [5.652, 0.36, 5.469], [0.051, 3.935, 6.19], [4.878, 4.355, 12.018], [9.838, 3.474, 7.585], [4.958, 2.992, 9.848], [8.956, 8.503, 7.603], [1.56, 0.228, 10.164], [1.491, 0.207, 11.788], [6.166, 2.34, 8.986], [4.578, 7.365, 7.984], [5.369, 8.294, 5.716], [9.338, 4.465, 5.236], [6.666, 8.403, 11.563], [8.583, 6.984, 5.325], [2.973, 9.179, 6.457], [0.389, 2.497, 9.951], [1.333, 9.26, 6.414], [5.412, 1.902, 7.631], [2.583, 3.488, 11.145], [9.041, 8.372, 5.981], [5.569, 9.425, 12.26], [1.845, 1.586, 6.312], [8.162, 8.723, 12.198], [5.596, 4.886, 7.356], [4.178, 3.073, 11.276], [6.015, 10.021, 9.302], [3.397, 1.702, 5.903], [0.083, 10.017, 12.207], [3.217, 5.222, 8.096], [0.969, 8.95, 7.97], [6.674, 5.241, 5.096], [6.514, 7.868, 24.478], [4.114, 4.791, 16.539], [10.47, 6.13, 24.852], [5.05, 6.018, 14.481], [2.558, 1.295, 18.259], [1.93, 6.098, 21.624], [2.412, 9.626, 24.899], [5.217, 9.617, 24.848], [2.731, 4.37, 23.075], [0.011, 4.382, 22.888], [6.202, 5.996, 21.161], [1.578, 9.985, 18.239], [2.413, 6.12, 24.893], [7.986, 0.872, 23.087], [6.512, 0.869, 24.475], [7.658, 9.622, 24.904], [2.28, 4.345, 20.737], [0.017, 0.873, 22.891], [3.779, 3.065, 21.243], [10.462, 2.633, 24.842], [2.736, 0.871, 23.084], [3.86, 5.128, 19.636], [5.267, 7.863, 22.89], [7.989, 7.876, 23.094], [5.35, 9.508, 18.892], [0.853, 1.379, 19.667], [5.92, 9.456, 20.943], [5.26, 4.368, 22.882], [2.406, 2.625, 24.894], [6.858, 0.454, 19.032], [10.253, 10.071, 19.835], [1.294, 5.868, 19.207], [7.061, 0.705, 20.935], [0.019, 7.887, 22.899], [9.441, 10.326, 17.842], [7.983, 4.377, 23.082], [3.851, 6.12, 23.365], [7.654, 2.622, 24.893], [9.101, 6.126, 23.378], [1.263, 4.374, 24.471], [2.364, 8.529, 17.199], [5.266, 0.864, 22.887], [8.681, 9.679, 21.181], [5.216, 6.113, 24.844], [7.316, 6.08, 18.172], [1.021, 8.91, 20.679], [7.074, 7.695, 21.125], [0.002, 6.205, 16.157], [5.212, 2.621, 24.84], [4.033, 0.435, 19.226], [3.904, 8.168, 18.29], [1.269, 7.876, 24.482], [1.263, 0.874, 24.476], [9.108, 1.7, 20.379], [3.852, 9.621, 23.37], [7.658, 6.119, 24.902], [9.096, 2.626, 23.368], [0.282, 3.645, 20.53], [10.468, 9.634, 24.862], [3.847, 2.622, 23.364], [6.771, 7.762, 19.147], [5.508, 10.015, 16.839], [9.091, 5.768, 17.404], [2.691, 5.083, 17.903], [2.383, 3.272, 18.747], [6.509, 4.37, 24.47], [0.452, 7.037, 20.68], [9.105, 9.626, 23.382], [2.737, 7.873, 23.086], [5.535, 4.186, 20.627], [6.597, 2.583, 21.093], [8.993, 6.59, 21.167], [1.931, 6.619, 16.653], [8.083, 8.381, 16.902], [9.376, 8.828, 17.511], [0.072, 8.308, 16.623], [0.056, 7.592, 12.534], [5.113, 0.355, 14.566], [6.414, 8.215, 14.887], [0.464, 5.663, 14.126], [6.139, 6.22, 16.631], [9.422, 2.956, 15.873], [6.628, 4.397, 18.878], [0.86, 4.324, 16.744], [3.768, 1.305, 16.565], [9.831, 2.923, 18.298], [0.083, 2.964, 16.796], [7.145, 2.109, 16.989], [6.23, 3.956, 15.512], [3.319, 9.48, 15.723], [8.94, 5.854, 12.456], [1.057, 1.831, 16.785], [10.263, 2.483, 19.749], [9.698, 8.208, 18.931], [9.909, 6.516, 13.458], [4.42, 0.104, 15.859], [5.359, 5.168, 15.68]]}, "structure_after_r2SCAN": {"cell_angstrom": [10.5, 10.5, 30.0], "elements": "O Si O O O O O O Si Si O O O Si O O O Si O O Si O O O Si Si O Si Si Si Si O O O O O O Si Si O Si O Si O O O O O Si Si O O O Si O O O Si O O Si O Si O O Si Si O O O O O Hf O O O Hf O O O O O O O O O Hf O Hf O O O O O O O Hf O O O O O Hf O Hf O O O Hf O Hf Hf Hf O O O Hf O Hf Hf O O O Hf Hf O Hf O Hf O O Hf O O O Hf O Hf Hf Hf O Hf O O O O P O O O Ba O O O O O O O P Ba O O O O P O P P P", "tags": "1100001100011111010100011011000110001000100101011100010010010101011010002121112222112222121221221112211112122222121211112112212221221111121221111111111111111111111111111", "positions_angstrom": [[10.316, 3.917, 11.879], [0.746, 1.18, 9.125], [7.84, 9.416, 5.563], [8.157, 5.403, 7.353], [1.144, 0.239, 5.81], [3.814, 4.537, 5.551], [6.753, 8.768, 10.022], [6.742, 0.947, 9.618], [5.002, 1.686, 6.086], [2.759, 5.348, 6.513], [5.724, 2.92, 5.34], [4.43, 1.592, 11.913], [4.547, 10.176, 10.034], [4.374, 10.473, 11.656], [7.38, 4.46, 11.378], [6.289, 6.876, 11.914], [7.448, 3.324, 8.861], [8.996, 4.732, 11.354], [1.737, 1.59, 7.932], [2.898, 10.026, 12.21], [8.158, 5.497, 5.725], [0.932, 2.723, 5.612], [3.029, 6.828, 5.932], [9.254, 5.007, 9.758], [9.728, 8.771, 11.705], [9.995, 9.21, 8.616], [9.822, 8.582, 10.101], [1.056, 2.985, 11.362], [6.322, 9.556, 6.129], [4.019, 7.942, 6.547], [8.679, 4.283, 8.403], [5.428, 5.698, 9.845], [9.152, 7.274, 14.628], [1.177, 5.092, 6.412], [6.14, 9.698, 7.747], [0.122, 8.522, 5.567], [1.284, 1.728, 12.359], [4.744, 5.787, 8.409], [5.435, 4.437, 5.794], [9.903, 0.354, 8.665], [5.999, 5.352, 11.346], [5.652, 0.36, 5.469], [0.051, 3.935, 6.19], [4.894, 4.371, 12.028], [9.838, 3.474, 7.585], [4.971, 3.0, 9.854], [8.956, 8.503, 7.603], [1.563, 0.242, 10.168], [1.486, 0.225, 11.795], [6.168, 2.341, 8.989], [4.578, 7.365, 7.984], [5.369, 8.294, 5.716], [9.338, 4.465, 5.236], [6.659, 8.426, 11.589], [8.583, 6.984, 5.325], [2.973, 9.179, 6.457], [0.396, 2.511, 9.95], [1.333, 9.26, 6.414], [5.412, 1.902, 7.631], [2.6, 3.498, 11.132], [9.041, 8.372, 5.981], [5.569, 9.471, 12.272], [1.845, 1.586, 6.312], [8.162, 8.755, 12.191], [5.596, 4.886, 7.356], [4.192, 3.09, 11.286], [6.009, 10.022, 9.308], [3.397, 1.702, 5.903], [0.074, 10.039, 12.199], [3.217, 5.222, 8.096], [0.969, 8.95, 7.97], [6.674, 5.241, 5.096], [6.694, 8.335, 24.733], [4.184, 5.186, 16.748], [10.65, 6.597, 25.106], [5.067, 6.419, 14.665], [2.639, 1.628, 18.423], [2.104, 6.541, 21.853], [2.592, 10.093, 25.153], [5.397, 10.084, 25.102], [2.91, 4.838, 23.329], [0.191, 4.849, 23.143], [6.303, 6.472, 21.433], [1.66, 10.324, 18.341], [2.593, 6.587, 25.147], [8.166, 1.339, 23.342], [6.692, 1.336, 24.729], [7.838, 10.089, 25.159], [2.409, 4.756, 21.009], [0.197, 1.34, 23.146], [3.941, 3.521, 21.504], [10.642, 3.1, 25.097], [2.916, 1.338, 23.338], [3.961, 5.502, 19.842], [5.447, 8.33, 23.144], [8.169, 8.343, 23.348], [5.45, 9.908, 19.134], [0.945, 1.674, 19.826], [5.993, 9.899, 21.187], [5.44, 4.835, 23.136], [2.586, 3.092, 25.148], [6.934, 0.875, 19.285], [10.267, 10.411, 19.968], [1.383, 6.176, 19.472], [7.153, 1.147, 21.192], [0.199, 8.354, 23.153], [9.464, 10.592, 17.964], [8.163, 4.844, 23.336], [4.031, 6.587, 23.62], [7.834, 3.089, 25.148], [9.281, 6.593, 23.632], [1.443, 4.841, 24.726], [2.476, 8.849, 17.386], [5.446, 1.331, 23.141], [8.761, 10.084, 21.389], [5.396, 6.58, 25.098], [7.436, 6.601, 18.297], [1.075, 9.311, 20.815], [7.197, 8.16, 21.395], [0.093, 6.481, 16.264], [5.391, 3.088, 25.095], [4.1, 0.815, 19.429], [3.991, 8.561, 18.513], [1.448, 8.343, 24.736], [1.443, 1.342, 24.731], [9.221, 2.039, 20.569], [4.032, 10.088, 23.625], [7.838, 6.586, 25.157], [9.276, 3.093, 23.623], [0.451, 3.905, 20.835], [10.648, 10.101, 25.117], [4.027, 3.089, 23.618], [6.885, 8.204, 19.404], [5.638, 10.376, 17.058], [9.171, 6.092, 17.481], [2.763, 5.413, 18.141], [2.498, 3.595, 18.96], [6.688, 4.837, 24.724], [0.592, 7.421, 20.923], [9.285, 10.093, 23.637], [2.917, 8.34, 23.341], [5.675, 4.67, 20.853], [6.741, 3.049, 21.232], [9.149, 7.023, 21.439], [1.976, 6.937, 16.883], [8.14, 8.592, 17.102], [9.452, 9.092, 17.654], [0.105, 8.606, 16.713], [0.062, 7.591, 12.489], [5.228, 0.609, 14.741], [6.5, 8.591, 15.026], [0.487, 5.778, 14.218], [6.182, 6.66, 16.801], [9.463, 3.302, 16.141], [6.746, 4.948, 19.079], [0.951, 4.648, 16.926], [3.864, 1.616, 16.72], [9.974, 3.323, 18.557], [0.151, 3.306, 17.026], [7.178, 2.669, 17.362], [6.299, 4.392, 15.691], [3.474, 9.76, 15.92], [8.955, 5.862, 12.543], [1.107, 2.16, 16.978], [10.402, 2.809, 19.985], [9.795, 8.491, 19.073], [9.926, 6.591, 13.518], [4.549, 0.41, 16.054], [5.407, 5.585, 15.872]]}, "run_times": ["melt and quench of 2 cells with the learned potential PET-MAD, 64 runs (169 atoms): 2,009 to 7,471 s each on 4 vCPUs (AMD EPYC, Intel Xeon).", "r²SCAN relaxation, 128 runs (169 atoms): 152 to 1,384 s each on 16 vCPUs (AMD EPYC, Intel Xeon).", "HSE06 single point, 4 runs (169 atoms): 619 to 763 s each on 16 vCPUs (AMD EPYC)."]}